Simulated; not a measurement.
{"formula": "Ce5AmN6", "space_group": "C2/m", "property": "band gap", "method": {"name": "HSE06, without phonons or spin–orbit coupling", "program": "dft", "known_error": "In our tests HSE06 left no gap in two magnets that are measured to have one of about 1 eV or more."}, "notes": ["The calculation keeps the crystal's symmetry, so it could miss a gap that needs orbitals or charges to order, or atoms to pair.", "The remaining notes are on the crystal's structure and ground state.", "Nearly all the compounds of Am from which the hull is built are copies of like elements' compounds, so a missing competing phase is likelier than usual.", "r²SCAN leaves the 4f electron of trivalent Ce at the Fermi level, which can make an insulator a metal. A partly filled 4f shell has several states in r²SCAN, and a calculation can end in one that is up to 0.1 eV per atom above the lowest.", "A partly filled 5f shell has several states in r²SCAN, and a calculation can end in one that is up to 0.1 eV per atom above the lowest, with another gap and another ranking of the magnetic orders. In our tests, r²SCAN's volumes for metals with moments on americium ran from 4 to 15% too large. In our tests against measurement, r²SCAN bound trivalent americium too weakly, by about 0.8 eV for each Am atom, and tetravalent by 0.4. So it can make americium divalent where it really isn't.", "The ground state's moments on americium are the spins alone, without the orbital moments that spin–orbit coupling brings. In trivalent americium, the usual kind, the orbital moment cancels the spin, so americium may really have no moment.", "DFT can miss strong correlation in the 5f bands of americium, so the real states at the Fermi level may be quite different.", "r²SCAN can give a metal moments that are too large, or that the real one lacks, and can choose the wrong order."], "caution": "The crystal's structure or ground state is in some doubt; see the notes after the results.", "structure": {"cell": {"a": 6.199, "b": 10.735, "c": 6.212, "beta": 109.42}, "sites": [["Ce", "2a", 0, 0, 0], ["Ce", "4g", 0, 0.334, 0], ["Ce", "4h", 0, 0.1669, 0.5], ["Am", "2d", 0, 0.5, 0.5], ["N", "4i", 0.2434, 0, 0.7523], ["N", "8j", 0.2547, 0.3298, 0.7534]], "relaxed_in": "r²SCAN", "starting_structure": "a guess, made by putting other elements into another crystal's structure, with its cell estimated from like compounds, by learned potentials and a fit to DFT's volumes"}, "values": {"band_gap_eV": 0.0}, "ground_state": {"method": "r²SCAN", "program": "dft", "energy_above_hull_meV_per_atom": 2, "band_gap_eV": 0.0, "band_gap_with_spin_orbit_eV": 0.0, "magnetic_order": "antiferromagnetic"}, "notes_on_the_results": {"notes": ["The remaining notes are on the crystal's structure and ground state.", "In its magnetic order, a distortion shifts atoms by up to 0.01 Å, which is averaged out in the structure that is given."]}, "run_times": {"this_property": ["HSE06 single point with band energies (24 atoms, 45 k-points, bands at 11 k-points, spin-polarised): 3.5 h on 16 vCPUs (AMD EPYC).", "HSE06 single point with band energies (24 atoms, 45 k-points, bands at 11 k-points, spin-polarised): 61 min on 32 vCPUs (Intel Xeon).", "PBEsol+U single point, with its SCF unconverged (24 atoms, 9 k-points, spin-polarised): 13 min on 4 vCPUs (Intel Xeon).", "PBEsol+U single point, 3 runs (24 atoms, 9 k-points, spin-polarised): 87 s to 6.1 min each on 4 vCPUs (Intel Xeon), summing to 9.1 min.", "PBEsol+U search for the lowest filling of the orbitals (24 atoms, 9 k-points, spin-polarised, light settings): 15 min on 4 vCPUs (Intel Xeon).", "Together these used 90 vCPU-hours."]}}